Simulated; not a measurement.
{"title": "SiHCl(g) → SiHCl*, at the two atoms of one dimer (bare Ge and bare Ge) on Si(001)-2×1", "sort": "addition to dangling bonds", "process": "epitaxy on Si from the vapour, or its doping, pretreatment or contamination", "equation": "SiHCl(g) → SiHCl*", "surface": "Si(001)-2×1: rows of dimers, eight to a cell. It is clean. The site is the two atoms of one dimer (Ge and Ge), which are bare. In the equation, * marks a group on the surface.", "molecules": ["chlorosilylene"], "series": [{"series": "addition to dangling bonds, as the reaction changes (crystal: Si; face: (001)-2×1; cover of the other sites: none; at the two atoms of one dimer (bare Ge and bare Ge))", "what_changes": "the reaction", "here": "SiHCl(g) → SiHCl*"}, {"series": "addition to dangling bonds, as the site's atoms change (reaction: SiHCl(g) → SiHCl*; crystal: Si; face: (001)-2×1; cover of the other sites: none; site: the two atoms of one dimer)", "what_changes": "the site's atoms", "here": "at the two atoms of one dimer (bare Ge and bare Ge)"}, {"series": "addition to dangling bonds, as the cover of the other sites changes (reaction: SiHCl(g) → SiHCl*; crystal: Si; face: (001)-2×1; at the two atoms of one dimer (bare Ge and bare Ge))", "what_changes": "the cover of the other sites", "here": "none"}, {"series": "addition to dangling bonds, as the site changes (reaction: SiHCl(g) → SiHCl*; crystal: Si; face: (001)-2×1; cover of the other sites: none; site's atoms: Ge and Ge)", "what_changes": "the site", "here": "at the two atoms of one dimer (bare Ge and bare Ge)"}], "method": {"slab": "The slab has 7 atomic layers, and was built at the bulk's r²SCAN+rVV10 lattice constants. Its lowest two layers are held, as is the underside's ending of H. The top's reconstruction and cover were chosen, and weren't tested against others. For this record DFT relaxed all but the 64 held atoms of the slab's 144 (Ge₂Si₁₁₀H₃₂), in a periodic cell of 15.37 by 15.37 Å at 90° (2.36 nm²) that is 27.5 Å high.", "dft": "Plane-wave PAW DFT in our DFT code, with a cutoff of 510 eV (around which the plane waves fade out), the single k-point (0.25, 0.25), Gaussian smearing of 0.02 eV and a dipole correction. Each gas is one molecule in a box, at the same cutoff. Structures were converged on r²SCAN+rVV10's own forces, to 0.03 eV/Å unless a doubt says otherwise, by our optimiser, in which a learned potential only chooses the next point. Each energy is then a single point with a search for lower electronic states, magnetic ones included. The values in HSE06-D3(BJ), rev-vdW-DF2 and RPBE are such single points on r²SCAN+rVV10's structures, and not those methods' own minima or saddles. RPBE has no dispersion term, so can put a state that dispersion binds, as it does a large adsorbed molecule, far too high.", "search": "Paths were searched with the potential PET-MAD (PET-MAD-S 1.6, learned from r²SCAN without spin), with D3(BJ) added. From 1 choice of reacting atoms it relaxed 98 poses with the bonds half made, tried to climb from 4 of them to saddles, and drove the bonds from 10 other starts, and found 7 paths, repeats included. One of the lowest paths was then tried in DFT. A lower path, or another reaction altogether, may exist. Any barrier between the gas and the path's start wasn't searched for in DFT.", "zero_point_terms": "They are harmonic, from the vibrations of 9 atoms at and around the reacting bonds, with all the others held. Each is for r²SCAN+rVV10's own states, and needn't suit a method whose value is between others."}, "known_errors": ["This sort of step missed our check against measurements. Against the measured activation energy of acetylene's sticking on Si(001), with zero-point terms added and the lowest of our mechanisms, r²SCAN+rVV10 was 0.50 eV too low (311% of its size). On the same structures the error was 0.48 eV (302%) in HSE06-D3(BJ), 0.41 eV (255%) in rev-vdW-DF2, 0.01 eV (6%) in RPBE. An apparent activation energy of sticking is only a rough measure of the saddle's energy from the gas.", "In 94 random steps of this kind, a second search with two to four times the tries found a path more than 0.1 eV lower, or one with no barrier, in 6, where barriers averaged 1.0 eV. Six slower ones hadn't ended, and neither search can find a mechanism that wasn't among its routes.", "On our structures, mostly of non-metals, VASP's single points repeated 133 of r²SCAN+rVV10's barriers to 0.008 eV on average (1% of their mean size), and 159 reaction energies to 0.012 eV (1%). A finer k-mesh moved such values by under 0.01 eV on average (under 1%), and by 0.17 eV at most.", "Energies are electronic ones, extrapolated to no smearing, with no zero-point, thermal or entropy terms and no spin–orbit coupling. They hold for this slab and coverage, and the slab's size wasn't varied for this case."], "reacting_bonds": {"site_and_mechanism": "the Si atom bridges the two sites", "bonds_to_form": ["Si145–Ge11", "Si145–Ge12"]}, "outcome": "No barrier was found along this path. DFT followed it downhill to the reacted state. It starts 0.26 eV below the reactants apart, with the gas's nearest atom 4.2 Å from one of the surface's.", "values": [{"quantity": "barrier from the path's start to its end", "definition": "No saddle was found, in r²SCAN+rVV10. The other methods didn't test that.", "eV": {"r²SCAN+rVV10": 0.0}}, {"quantity": "reaction energy", "definition": "The energy of the path's end less that of the reactants apart. It's negative where the step releases energy. The product is the minimum in which this path ends, and may not be the lowest.", "eV": {"r²SCAN+rVV10": -2.81, "HSE06-D3(BJ)": -2.76, "rev-vdW-DF2": -2.29, "RPBE": -1.84}, "agreement": "The slab's 3 methods with dispersion agree on the sign, and span 0.52 eV, or 19% of r²SCAN+rVV10's value. RPBE, without dispersion, has the same sign as r²SCAN+rVV10.", "zero_point_term_to_add_eV": {"r²SCAN+rVV10": 0.1}}], "notes": ["HSE06-D3(BJ)'s values are less sure, since the program warned of the surface before the step and the path's end (dispersion reference change)."], "states": {"about": "All of these are r²SCAN+rVV10's, unless a key names another method. An atom's number is its place in the cell, and a bonded neighbour is any atom within about 1.3 times the sum of the covalent radii, which at a saddle can be a mere contact. Energies count from the surface before the step, with any arriving gas far away. Stiff vibrations are the harmonic ones above 1300 cm⁻¹, of the atoms around the reacting bonds alone. Bader's charges are left out where their basins were doubtful, and on a slab with covalent bonds between like atoms, where their signs can mislead. Löwdin's are on another scale, and are too positive by the electrons that their orbitals miss, as their mean shows. A slab's gap and edges are those of the whole thin slab at its k-points, surface states and underside included, so they aren't the material's own. Those points omit Γ, so they can overstate even the slab's gap, and serve only to compare states. Where a molecule has no bound empty level, its LUMO is a state of its box. The dipole is the whole cell's, and is positive where its positive end is on top.", "in_order": [{"state": "the surface before the step", "is": "a minimum", "bonded_neighbours_Å": {"Ge11": "Si23 2.38, Si27 2.38, Ge12 2.52", "Ge12": "Si28 2.47, Si24 2.47, Ge11 2.52"}, "loewdin_charges_e": {"Ge11": 0.19, "Ge12": -0.13, "mean of all atoms": 0.04}, "gap_eV": {"r²SCAN+rVV10": 0.61, "HSE06-D3(BJ)": 0.98}, "band_edges_from_the_vacuum_eV": {"r²SCAN+rVV10": {"highest_filled": -5.32, "lowest_empty": -4.72}, "HSE06-D3(BJ)": {"highest_filled": -5.48, "lowest_empty": -4.5}}, "dipole_e_Å": -0.29}, {"state": "the arriving gas", "is": "a molecule of SiHCl", "stiff_vibrations_per_cm": [2000], "bonded_neighbours_Å": {"Si145": "H147 1.53, Cl146 2.08"}, "loewdin_charges_e": {"Si145": 0.46, "mean of all atoms": 0.06}, "homo_lumo_gap_eV": {"r²SCAN+rVV10": 2.43, "HSE06-D3(BJ)": 3.25}}, {"state": "the path's start", "is": "no minimum, but the point from which DFT's free relaxation began, as the potential's search placed it", "energy_eV": -0.26, "lengths_Å": {"Si145–Ge11": 4.17, "Si145–Ge12": 4.23}}, {"state": "the path's end", "is": "a minimum", "energy_eV": -2.81, "lengths_Å": {"Si145–Ge11": 2.34, "Si145–Ge12": 2.35}, "stiff_vibrations_per_cm": [2206], "bonded_neighbours_Å": {"Ge11": "Si145 2.34, Si23 2.39, Si27 2.39, Ge12 2.70", "Ge12": "Si145 2.35, Si24 2.37, Si28 2.37, Ge11 2.70", "Si145": "H147 1.48, Cl146 2.05, Ge11 2.34, Ge12 2.35"}, "loewdin_charges_e": {"Ge11": -0.12, "Ge12": -0.14, "Si145": 0.63, "mean of all atoms": 0.04}, "gap_eV": {"r²SCAN+rVV10": 0.58, "HSE06-D3(BJ)": 0.94}, "dipole_e_Å": -0.26}]}, "structures": {"about": "Positions in Å of the reacting groups and the atoms that hold them, with the vacuum along +z. The slab is periodic in its plane, so two bonded atoms may be printed a cell apart. The minima and saddles are r²SCAN+rVV10's.", "the path's start": "Ge11 8.62 7.68 14.72; Ge12 11.04 7.68 15.46; Si23 7.78 5.64 13.81; Si24 11.45 5.87 13.82; Si27 7.78 9.72 13.81; Si28 11.45 9.50 13.83; Si145 8.58 7.02 18.84; Cl146 8.42 4.99 19.25; H147 9.65 7.31 19.88", "the path's end": "Ge11 8.23 7.68 14.95; Ge12 10.93 7.70 15.03; Si23 7.81 5.64 13.80; Si24 11.42 5.75 13.76; Si27 7.81 9.73 13.79; Si28 11.43 9.63 13.75; Si145 9.51 7.76 16.91; Cl146 9.59 6.17 18.19; H147 9.57 9.03 17.67"}, "run_times": ["relaxations with the learned potential PET-MAD and D3(BJ) (144 atoms): 112 s on 8 vCPUs (AMD EPYC).", "r²SCAN+rVV10 relaxation in our DFT code, with the learned potential PET-MAD choosing the steps, 3 runs (144 atoms): 55 to 126 s each on 16 vCPUs (AMD EPYC).", "r²SCAN+rVV10 single point in our DFT code, with a search for lower electronic states, 5 runs (144 to 147 atoms): 121 to 254 s each on 16 vCPUs (AMD EPYC).", "search for the step's paths with the learned potential PET-MAD and D3(BJ) (147 atoms): 1,749 s on 16 vCPUs (AMD EPYC).", "r²SCAN+rVV10 relaxation of a molecule in our DFT code, with the learned potential PET-MAD choosing the steps (3 atoms): 22 s on 8 vCPUs (Intel Xeon).", "r²SCAN+rVV10 single point of a molecule in our DFT code, with a search for lower electronic states (3 atoms): 26 s on 8 vCPUs (AMD EPYC).", "r²SCAN+rVV10 search for saddles and their ends in our DFT code, with the learned potential PET-MAD choosing the steps (147 atoms): 364 s on 16 vCPUs (AMD EPYC).", "rev-vdW-DF2 single point of a molecule in our DFT code, with a search for lower electronic states (3 atoms): 26 s on 8 vCPUs (AMD EPYC).", "RPBE single point of a molecule in our DFT code, with a search for lower electronic states (3 atoms): 14 s on 8 vCPUs (AMD EPYC).", "HSE06-D3(BJ) single point of a molecule in our DFT code, with a search for lower electronic states (3 atoms): 21 s on 8 vCPUs (AMD EPYC).", "rev-vdW-DF2 single point in our DFT code, with a search for lower electronic states, 2 runs (144 to 147 atoms): 60 to 100 s each on 16 vCPUs (AMD EPYC).", "RPBE single point in our DFT code, with a search for lower electronic states, 2 runs (144 to 147 atoms): 62 to 80 s each on 16 vCPUs (AMD EPYC).", "HSE06-D3(BJ) single point in our DFT code, with a search for lower electronic states, 2 runs (144 to 147 atoms): 20 to 25 s each on one H200.", "r²SCAN+rVV10 force constants by finite differences in our DFT code, 2 runs (144 to 147 atoms): 476 to 918 s each on 16 vCPUs (AMD EPYC).", "r²SCAN+rVV10 force constants by finite differences in our DFT code (3 atoms): 46 s on 8 vCPUs (AMD EPYC)."]}